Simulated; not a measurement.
{"property": "adsorption energy", "adsorbate": "MeOH", "adsorbate_name": "methanol", "adsorbate_formula": "CH4O", "surface": "bare MgO(100)", "series": ["Adsorption of water and the alcohols, ROH, on bare MgO(100), changing the group R", "Adsorption of MeOH on bare oxides, changing the oxide"], "definition": "The energy of the slab with one adsorbate, less those of the relaxed clean slab and the free adsorbate, so that a negative one means binding. It has no zero-point, thermal or spin–orbit term.", "method": "Plane-wave PAW DFT, with a dipole correction and Gaussian smearing of 0.01 eV, extrapolated to none. r²SCAN+rVV10 relaxed the slabs at a cutoff of 570 eV with the Γ point. rev-vdW-DF2, RPBE-D3, HSE06-D3 and ωB97M-V are self-consistent single points on those structures, at 510 eV (570 for ωB97M-V). D3 is the dftd3 library's, with zero damping for RPBE and Becke–Johnson damping for HSE06. The free adsorbate is in a box, at Γ. The DFT code's cutoffs are the middle of a smooth edge, and its single points have its search for lower electronic states. The slab's runs have no spin, and that with the adsorbate was tested for a magnetic state.", "slab": "The slab was cut from the bulk crystal, with 3 planes, of which the lowest is held. Its back is bare and relaxed. Its cell has 48 Mg and 48 O, and one adsorbate on one side, which is 0.71 per nm².", "search": "The learned potential PET-MAD with D3 proposed poses from 80 starts and 48 further moves. DFT took a few steps in 10 trials, and went on to relax 4. The search was for the whole molecule, and didn't look for its reactions, whose products may lie much lower. Starts were put in contact, so a barrier may lie between the gas and a structure here.", "known_errors": "Against 25 measured energies of small molecules on bare MgO, TiO₂ and ZnO, r²SCAN+rVV10 passed our check. It missed them by 0.12 eV on average (20% of their mean), always binding too strongly, and changes between like cases by 0.08 eV (23%). The other methods' errors in the energies were 9% in rev-vdW-DF2, 17% in RPBE-D3, 24% in HSE06-D3 and 19% in ωB97M-V. In 76 adsorptions of molecules on silicon and, less often, its oxide and nitride, mostly weak ones, the mean differences from our values corrected to CCSD(T) were 8% (0.05 eV) for r²SCAN+rVV10, 10% for rev-vdW-DF2, 12% for ωB97M-V, 15% for RPBE-D3 and 17% for HSE06-D3. In 70 random cases, two searches that were at least as thorough as this one differed by over 0.05 eV in five (by up to 1.2 eV, or about 50%), and in a sixth only one of them found a minimum with the molecule whole. So a lower structure is missed in a few per cent or more. In 25 cases, 1.3 to 2 times the area moved the energy by 0.02 eV on average (1%), and 0.19 at most. In 27 cases on nine crystalline faces, a slab half as thick again moved it by 0.01 eV on average (1%) and 0.08 at most, but on rutile TiO₂(110) the thickness moved it by up to 0.3 eV (12%).", "adsorption_energy_eV": {"r²SCAN+rVV10": -0.73, "rev-vdW-DF2": -0.62, "RPBE-D3": -0.65, "HSE06-D3": -0.76, "ωB97M-V": -0.67}, "agreement": "The 5 functionals agree on the sign. They span 0.14 eV, or 19% of r²SCAN+rVV10's value.", "log10_of_the_desorption_rate_per_s": {"about": "Only an estimate, which takes the binding energy for the barrier. Its prefactor of 1e15 per second is assumed, and could be off by two or three powers of ten. Each 0.1 eV of error in the energy is about another, and r²SCAN+rVV10 mostly binds too strongly, so the true rate is probably higher, and may lie outside the range. A reaction may come first.", "150 °C": {"r²SCAN+rVV10": 6, "range_over_the_functionals": [6, 8]}, "300 °C": {"r²SCAN+rVV10": 9, "range_over_the_functionals": [8, 10]}}, "in_r²SCAN+rVV10": {"geometry": {"about": "A bond here is a distance within 0.4 Å of the sum of two covalent radii, or 0.3 Å with H.", "binding": "Its O is bonded to 1 Mg of the surface. It donates 1 hydrogen bond.", "bonds_to_the_surface": {"adsorbate O (which had bonds to 1 C and 1 H) to surface Mg (which had bonds to 5 O)": {"ang": [2.18], "bond_index_ICOBI": [0.1]}}, "hydrogen_bonds_ang": [{"adsorbate O–H···O": 1.72}], "height_of_its_lowest_O_over_the_outermost_Mg_and_O_ang": 2.16, "its_most_changed_bonds_free_and_adsorbed_ang": {"O–H": [[0.96, 0.998]], "C–O": [[1.42, 1.422]], "C–H": [[1.095, 1.093], [1.095, 1.096], [1.088, 1.089]]}, "angles_free_and_adsorbed_deg": {"at its bonded O": [[108.1], [110.4]]}, "largest_move_in_the_slab_but_for_H_ang": {"Mg": 0.12}, "shortest_distance_to_its_periodic_images_ang": 9.9}, "parts_of_the_energy_eV": {"straining_the_slab": 0.11, "straining_the_adsorbate": 0.04, "joining_the_two_in_those_shapes": -0.88}, "rVV10's_term_within_the_whole_eV": -0.15, "bader_charges_e": {"net_on_the_adsorbate's_atoms": -0.08, "at_its_closest_bonds_before_and_after": {"adsorbate O (which had bonds to 1 C and 1 H)": [-1.11, -1.23], "surface Mg (which had bonds to 5 O)": [1.74, 1.75]}}, "dipole_of_the_free_adsorbate_debye": 1.6, "shift_of_the_vacuum_level_on_adsorption_eV": -0.08, "vibrations": {"about": "Harmonic and unscaled. The slab is fixed but for atoms bonded to the adsorbate (unless 6.5 or more times as heavy as their partner), so some modes are partly the slab's. The zero-point change is with all of it fixed. The adsorbed list has only modes with over 12% of their kinetic energy on the adsorbate. Modes against the surface are rough, and those under 100 cm⁻¹ aren't listed.", "free_per_cm": [3829, 3113, 3035, 2982, 1507, 1494, 1472, 1373, 1172, 1082, 1041, 301], "adsorbed_per_cm": [3117, 3095, 3049, 2979, 1502, 1491, 1467, 1423, 1172, 1145, 1057, 901, 214, 197, 148, 102], "change_of_zero_point_energy_on_adsorption_eV": 0.05}, "structure": {"about": "In Å, from the slab's nearest atom, with z along the outward normal.", "cell_ang": [[11.866, 0.0, 0.0], [0.0, 11.866, 0.0], [0.0, 0.0, 21.0]], "adsorbate": ["C -1.86 -0.45 3.03", "O -1.04 -1.13 2.09", "H -1.26 0.07 3.78", "H -2.53 0.27 2.53", "H -2.48 -1.20 3.53", "H -0.49 -0.48 1.58"], "nearest_atoms_of_the_slab": ["O 0.00 0.00 0.00", "Mg -1.55 -1.56 0.01", "O -3.00 -0.02 -0.06", "Mg -1.52 1.47 -0.11", "Mg 1.47 -1.53 -0.10", "O -0.02 -3.01 -0.08", "Mg 1.47 1.47 -0.09", "O -3.01 -3.01 -0.05", "Mg -4.48 1.45 -0.10", "Mg -4.49 -1.52 -0.10", "O -3.00 2.94 -0.05", "Mg -0.03 -0.04 -2.16", "O -0.03 2.94 -0.05", "O 2.94 -0.03 -0.05"]}}, "orbital_levels_from_the_vacuum_eV": {"about": "A thin slab's edges differ from a thick crystal's, and may be those of either face. An empty level within 1.2 eV of the vacuum is left out.", "r²SCAN+rVV10": {"clean_slab_over_the_whole_zone": {"highest_filled": -5.45, "lowest_empty": -1.36}, "free_adsorbate": {"highest_filled": -6.6}, "with_the_adsorbate_on_the_mesh": {"highest_filled": -5.37, "lowest_empty": -1.28, "shares_of_those_on_the_adsorbate": [0.0, 0.08]}}, "HSE06": {"clean_slab_over_the_whole_zone": {"highest_filled": -6.1, "lowest_empty": -1.22}, "free_adsorbate": {"highest_filled": -7.58}, "with_the_adsorbate_on_the_mesh": {"highest_filled": -6.03, "shares_of_those_on_the_adsorbate": [0.0]}}}, "runs_below": "They are those on the slab with its adsorbate, and any that ran out of memory. The references' had like inputs, and are left out with their warnings. The first steps were stopped after six on purpose, which the DFT code can call a failure.", "run_times": ["search for poses with the learned potential PET-MAD-S 1.6.0 and D3 (102 atoms): 1,055 s on 16 vCPUs (AMD EPYC).", "r²SCAN+rVV10 first steps from several poses in the DFT code, 3 runs (102 atoms): 123 to 281 s each on 8 vCPUs (AMD EPYC).", "r²SCAN+rVV10 relaxation, 4 runs (102 atoms): 58 to 124 s each on 8 vCPUs (AMD EPYC).", "r²SCAN+rVV10 forces at displaced structures, for vibrations, in the DFT code (102 atoms): 1,007 s on 8 vCPUs (AMD EPYC).", "r²SCAN+rVV10 single point (102 atoms): 153 s on 8 vCPUs (AMD EPYC).", "rev-vdW-DF2 and RPBE single points (102 atoms): 31 s on 8 vCPUs (AMD EPYC).", "HSE06 single point (102 atoms): 14 s on one H100.", "ωB97M-V single point (102 atoms): 17 s on one H100."]}